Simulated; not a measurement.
{"formula": "MgFe2O2(BO3)", "space_group": "Pbam", "property": "orbital make-up of the electronic states", "method": {"name": "r²SCAN+U (U = 2.5 eV on Fe), with Löwdin's projections of the states", "program": "our DFT code", "known_error": "In our tests on eleven compounds of Cr to Ni, VASP's U, which acts on other orbitals than our DFT code's, gave the d states 1 to 9 points more of the valence edge, in one made the lowest empty state another band's, and moved the d states' centre up by up to 0.4 eV and the anion's p down by up to 0.6 in the five where those were compared, while another choice of orbitals often changes a share by 10 to 60% of itself."}, "notes": ["Our DFT code projects the states on free atoms' orbitals, made orthogonal by Löwdin's method, and our own script averages over energy, so counts and shares are approximate.", "A shell's centre is the mean energy of the middle 80% of its filled states, over all its element's atoms, and its marks are the means around their 10% and 90% points. Its count includes its share of the bonds, so a formally empty shell has one too.", "What a shell has below the lowest energy that is counted, as in the 2s bands of N, O and F, is left out, so its count can be short.", "Energies are from the valence-band top, and states are counted down to −12 eV. A shell may have gaps between its marks, so its centre is a mean and needn't be a level. Weight in a distant band can pull a mark far out, and the centre too.", "The U lowers the filled states of the shell that it acts on and raises the empty ones, so these figures depend on its size.", "The shares of the highest filled and the lowest empty state are means over any states that are degenerate with them. Those within 0.3 eV can differ, since a flatter band nearby can outweigh that state.", "The rest of the states lies in shells that aren't named, such as most elements' outer s, or in no orbital, as between the atoms. Most metals' empty p shells aren't projected on, so their neighbours' counts and shares take in part of that weight.", "The remaining notes are on the crystal's structure and ground state.", "In our tests on oxides, the gap in r²SCAN with a U missed measured ones by 0.5 eV on average, and was about as often too wide as too narrow.", "r²SCAN+U can choose the wrong magnetic order, or give one to a crystal that really has none."], "caution": "The crystal's structure or ground state is in some doubt; see the notes after the results.", "values": {"filled_shells": {"Fe 3d": {"electrons_per_atom": 5.9, "centre_eV": -5.12, "lower_mark_eV": -7.9, "upper_mark_eV": -1.0}, "B 2p": {"electrons_per_atom": 1.0, "centre_eV": -6.4, "lower_mark_eV": -7.9, "upper_mark_eV": -4.3}, "O 2p": {"electrons_per_atom": 5.2, "centre_eV": -4.48, "lower_mark_eV": -7.6, "upper_mark_eV": -2.1}}, "shares_within_0.3_eV_of_the_valence_band_top_percent": {"Fe 3d": 88, "O 2p": 11, "the rest": 1}, "shares_within_0.3_eV_of_the_conduction_band_bottom_percent": {"Fe 3d": 92, "O 2p": 7, "the rest": 2}, "shares_of_the_highest_filled_state_percent": {"Fe 3d": 90, "O 2p": 8, "the rest": 1}, "shares_of_the_lowest_empty_state_percent": {"Fe 3d": 91, "O 2p": 7, "the rest": 3}}, "structure": {"cell": {"a": 9.336, "b": 12.322, "c": 3.058}, "sites": [["Mg", "4g", 0.0013, 0.2769, 0], ["Fe", "2a", 0, 0, 0], ["Fe", "2d", 0, 0.5, 0.5], ["Fe", "4h", 0.2435, 0.8886, 0.5], ["B", "4h", 0.2327, 0.1427, 0.5], ["O", "4g", 0.1101, 0.8596, 0], ["O", "4g", 0.1149, 0.4203, 0], ["O", "4h", 0.1198, 0.6479, 0.5], ["O", "4h", 0.1523, 0.2373, 0.5], ["O", "4h", 0.1618, 0.0449, 0.5]], "relaxed_in": "r²SCAN+U (U = 2.5 eV on Fe)", "starting_structure": "a calculated one from the Materials Project"}, "ground_state": {"method": "r²SCAN+U", "program": "our DFT code", "energy_above_hull_meV_per_atom": 0, "magnetic_order": "antiferromagnetic"}, "notes_on_the_results": {"notes": ["The remaining notes are on the crystal's structure and ground state.", "In its magnetic order, a distortion shifts atoms by up to 0.02 Å, which is averaged out in the structure that is given.", "The electrons with a U may settle in several states, and this is the lowest that a search found in this cell."]}, "run_times": {"this_property": ["Our DFT code, r²SCAN+U single point with density of states (72 atoms, 36 k-points, 270-point k-mesh for the density of states, spin-polarised): 18 min on 16 vCPUs (AMD EPYC)."]}}